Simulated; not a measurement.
{"series": "Ions by the loss of Me from MMe2(OSiMe3), in the gas", "what_changes": "the central atom, M", "about": "These values are gathered from the members' own records, and the series may have further members that aren't given here. A pair of members is compared in the methods that have both. The methods disagree on it if two put it in opposite orders, each by more than any stated margin, and it's otherwise too close to tell if one is within that margin. Signs are counted likewise. A percentage is null where the mean size is within the margin. Agreement between methods doesn't show that they're right.", "quantities": [{"quantity": "the threshold at 0 K of dissociative attachment, with the electron on what is lost, in eV", "methods_and_checks": ["A threshold is the least energy that an electron has to bring for the parts at rest, with no barrier or resonance calculated, and a negative one means that the step gives out energy. Single points in PySCF, in a triple-zeta basis with diffuse functions (quadruple zeta for CCSD(T)), on ωB97X-D3(BJ) structures, with a shared spin–orbit shift and, unless the value is vertical, zero-point energy. A member may never have been made. Each ion has the lowest form that any start reached. Other isomers weren't searched for, and may lie lower. Thresholds of attachment aren't checked against measurements."], "members": [{"member": "e⁻ + BMe2(OSiMe3) → BMe(OSiMe3) + CH3⁻", "ωB97M-V": 4.34, "PBE0-D3(BJ)": 4.27, "r²SCAN-D4": 4.11, "B2GP-PLYP-D3(BJ)": 4.27, "CCSD(T)": 4.25}, {"member": "e⁻ + AlMe2(OSiMe3) → AlMe(OSiMe3) + CH3⁻", "ωB97M-V": 3.58, "PBE0-D3(BJ)": 3.46, "r²SCAN-D4": 3.38, "B2GP-PLYP-D3(BJ)": 3.5, "CCSD(T)": 3.49}, {"member": "e⁻ + GaMe2(OSiMe3) → GaMe(OSiMe3) + CH3⁻", "ωB97M-V": 3.14, "PBE0-D3(BJ)": 3.15, "r²SCAN-D4": 3.04, "B2GP-PLYP-D3(BJ)": 3.18}, {"member": "e⁻ + InMe2(OSiMe3) → InMe(OSiMe3) + CH3⁻", "ωB97M-V": 2.64, "PBE0-D3(BJ)": 2.61, "r²SCAN-D4": 2.47, "B2GP-PLYP-D3(BJ)": 2.61}, {"member": "e⁻ + SiMe2(OSiMe3) → SiMe(OSiMe3) + CH3⁻", "ωB97M-V": 2.13, "PBE0-D3(BJ)": 2.52, "r²SCAN-D4": 2.55, "B2GP-PLYP-D3(BJ)": 2.35, "CCSD(T)": 2.22}, {"member": "e⁻ + PMe2(OSiMe3) → PMe(OSiMe3) + CH3⁻", "ωB97M-V": 3.05, "PBE0-D3(BJ)": 3.05, "r²SCAN-D4": 2.91, "B2GP-PLYP-D3(BJ)": 3.02, "CCSD(T)": 3.02}, {"member": "e⁻ + AsMe2(OSiMe3) → AsMe(OSiMe3) + CH3⁻", "ωB97M-V": 2.67, "PBE0-D3(BJ)": 2.74, "r²SCAN-D4": 2.62, "B2GP-PLYP-D3(BJ)": 2.7, "CCSD(T)": 2.68}, {"member": "e⁻ + SbMe2(OSiMe3) → SbMe(OSiMe3) + CH3⁻", "ωB97M-V": 2.48, "PBE0-D3(BJ)": 2.56, "r²SCAN-D4": 2.44, "B2GP-PLYP-D3(BJ)": 2.52, "CCSD(T)": 2.48}], "agreement": {"margin": 0.05, "all methods": {"on_each_member's_sign": {"agree": 8, "disagree": 0}, "on_each_pair's_order": {"agree": 24, "disagree": 2, "too_close_to_tell": 2}}, "PBE0-D3(BJ) against ωB97M-V": {"on_each_member's_sign": {"agree": 8, "disagree": 0}, "on_each_pair's_order": {"agree": 25, "disagree": 0, "too_close_to_tell": 3}, "mean_difference": 0.0412, "mean_absolute_difference_as_percent_of_the_mean_size": 3.2, "mean_absolute_difference_in_changes_between_members_as_percent_of_their_mean_size": 20.3}, "r²SCAN-D4 against ωB97M-V": {"on_each_member's_sign": {"agree": 8, "disagree": 0}, "on_each_pair's_order": {"agree": 24, "disagree": 2, "too_close_to_tell": 2}, "mean_difference": -0.0637, "mean_absolute_difference_as_percent_of_the_mean_size": 5.6, "mean_absolute_difference_in_changes_between_members_as_percent_of_their_mean_size": 25.2}, "B2GP-PLYP-D3(BJ) against ωB97M-V": {"on_each_member's_sign": {"agree": 8, "disagree": 0}, "on_each_pair's_order": {"agree": 27, "disagree": 0, "too_close_to_tell": 1}, "mean_difference": 0.015, "mean_absolute_difference_as_percent_of_the_mean_size": 2.2, "mean_absolute_difference_in_changes_between_members_as_percent_of_their_mean_size": 12.8}, "CCSD(T) against ωB97M-V": {"on_each_member's_sign": {"agree": 6, "disagree": 0}, "on_each_pair's_order": {"agree": 15, "disagree": 0}, "mean_difference": -0.0183, "mean_absolute_difference_as_percent_of_the_mean_size": 1.7, "mean_absolute_difference_in_changes_between_members_as_percent_of_their_mean_size": 8.4}}}, {"quantity": "the threshold at 0 K of dissociative ionisation, in eV", "methods_and_checks": ["A threshold is the least energy that an electron has to bring for the parts at rest, with no barrier or resonance calculated, and a negative one means that the step gives out energy. Single points in PySCF, in a triple-zeta basis with diffuse functions (quadruple zeta for CCSD(T)), on ωB97X-D3(BJ) structures, with a shared spin–orbit shift and, unless the value is vertical, zero-point energy. A member may never have been made. Each ion has the lowest form that any start reached. Other isomers weren't searched for, and may lie lower. The check that follows covers only the members that are marked as within it. On 16 measured thresholds of dissociative ionisation (of halomethanes, three hydrides and three carbonyls), ωB97M-V is off by a mean of 0.25 eV (2.1%), which passes the limit of 3% that was set beforehand, as do its trends."], "members": [{"member": "e⁻ + BMe2(OSiMe3) → BMe(OSiMe3)⁺ + CH3 + 2 e⁻", "ωB97M-V": 9.31, "PBE0-D3(BJ)": 9.3, "r²SCAN-D4": 9.17, "B2GP-PLYP-D3(BJ)": 9.23, "CCSD(T)": 9.4}, {"member": "e⁻ + AlMe2(OSiMe3) → AlMe(OSiMe3)⁺ (rearranged) + CH3 + 2 e⁻", "note": "AlMe(OSiMe3)⁺ has 1 new Al–Si contact at a bonding distance (2.50 Å) and 1 new Al–C contact at a bonding distance (2.12 Å). So this value isn't comparable with an intact ion's.", "ωB97M-V": 9.66, "PBE0-D3(BJ)": 9.54, "r²SCAN-D4": 9.45, "B2GP-PLYP-D3(BJ)": 9.66, "CCSD(T)": 9.79}, {"member": "e⁻ + GaMe2(OSiMe3) → GaMe(OSiMe3)⁺ + CH3 + 2 e⁻", "ωB97M-V": 9.48, "PBE0-D3(BJ)": 9.37, "r²SCAN-D4": 9.31, "B2GP-PLYP-D3(BJ)": 9.38}, {"member": "e⁻ + InMe2(OSiMe3) → InMe(OSiMe3)⁺ + CH3 + 2 e⁻", "ωB97M-V": 9.07, "PBE0-D3(BJ)": 8.93, "r²SCAN-D4": 8.8, "B2GP-PLYP-D3(BJ)": 8.97}, {"member": "e⁻ + SiMe2(OSiMe3) → SiMe(OSiMe3)⁺ + CH3 + 2 e⁻", "ωB97M-V": 9.74, "PBE0-D3(BJ)": 9.81, "r²SCAN-D4": 9.68, "B2GP-PLYP-D3(BJ)": 9.74, "CCSD(T)": 9.9}, {"member": "e⁻ + PMe2(OSiMe3) → PMe(OSiMe3)⁺ + CH3 + 2 e⁻", "ωB97M-V": 9.8, "PBE0-D3(BJ)": 9.85, "r²SCAN-D4": 9.7, "B2GP-PLYP-D3(BJ)": 9.78, "CCSD(T)": 9.9}, {"member": "e⁻ + AsMe2(OSiMe3) → AsMe(OSiMe3)⁺ + CH3 + 2 e⁻", "ωB97M-V": 9.78, "PBE0-D3(BJ)": 9.77, "r²SCAN-D4": 9.63, "B2GP-PLYP-D3(BJ)": 9.72, "CCSD(T)": 9.84}, {"member": "e⁻ + SbMe2(OSiMe3) → SbMe(OSiMe3)⁺ + CH3 + 2 e⁻", "ωB97M-V": 9.6, "PBE0-D3(BJ)": 9.53, "r²SCAN-D4": 9.39, "B2GP-PLYP-D3(BJ)": 9.48, "CCSD(T)": 9.59}], "agreement": {"margin": 0.05, "all methods": {"on_each_member's_sign": {"agree": 8, "disagree": 0}, "on_each_pair's_order": {"agree": 23, "disagree": 0, "too_close_to_tell": 5}}, "PBE0-D3(BJ) against ωB97M-V": {"on_each_member's_sign": {"agree": 8, "disagree": 0}, "on_each_pair's_order": {"agree": 24, "disagree": 0, "too_close_to_tell": 4}, "mean_difference": -0.0425, "mean_absolute_difference_as_percent_of_the_mean_size": 0.8, "mean_absolute_difference_in_changes_between_members_as_percent_of_their_mean_size": 32.3}, "r²SCAN-D4 against ωB97M-V": {"on_each_member's_sign": {"agree": 8, "disagree": 0}, "on_each_pair's_order": {"agree": 25, "disagree": 0, "too_close_to_tell": 3}, "mean_difference": -0.164, "mean_absolute_difference_as_percent_of_the_mean_size": 1.7, "mean_absolute_difference_in_changes_between_members_as_percent_of_their_mean_size": 27.1}, "B2GP-PLYP-D3(BJ) against ωB97M-V": {"on_each_member's_sign": {"agree": 8, "disagree": 0}, "on_each_pair's_order": {"agree": 25, "disagree": 0, "too_close_to_tell": 3}, "mean_difference": -0.06, "mean_absolute_difference_as_percent_of_the_mean_size": 0.6, "mean_absolute_difference_in_changes_between_members_as_percent_of_their_mean_size": 19.3}, "CCSD(T) against ωB97M-V": {"on_each_member's_sign": {"agree": 6, "disagree": 0}, "on_each_pair's_order": {"agree": 11, "disagree": 0, "too_close_to_tell": 4}, "mean_difference": 0.0883, "mean_absolute_difference_as_percent_of_the_mean_size": 1.0, "mean_absolute_difference_in_changes_between_members_as_percent_of_their_mean_size": 34.9}}}, {"quantity": "the threshold at 0 K of dissociative attachment, with the electron on what remains, in eV", "methods_and_checks": ["A threshold is the least energy that an electron has to bring for the parts at rest, with no barrier or resonance calculated, and a negative one means that the step gives out energy. Single points in PySCF, in a triple-zeta basis with diffuse functions (quadruple zeta for CCSD(T)), on ωB97X-D3(BJ) structures, with a shared spin–orbit shift and, unless the value is vertical, zero-point energy. A member may never have been made. Each ion has the lowest form that any start reached. Other isomers weren't searched for, and may lie lower. Thresholds of attachment aren't checked against measurements."], "members": [{"member": "e⁻ + BMe2(OSiMe3) → BMe(OSiMe3)⁻ (rearranged) + CH3", "note": "BMe(OSiMe3)⁻ has 1 stretched or broken Si–O bond (2.85 Å) and 1 new B–Si contact at a bonding distance (2.08 Å). So this value isn't comparable with an intact ion's.", "ωB97M-V": 3.15, "PBE0-D3(BJ)": 3.01, "r²SCAN-D4": 2.88, "B2GP-PLYP-D3(BJ)": 3.06, "CCSD(T)": 3.02}, {"member": "e⁻ + AlMe2(OSiMe3) → AlMe(OSiMe3)⁻ + CH3", "ωB97M-V": 2.42, "PBE0-D3(BJ)": 2.35, "r²SCAN-D4": 2.28, "B2GP-PLYP-D3(BJ)": 2.39, "CCSD(T)": 2.29}, {"member": "e⁻ + GaMe2(OSiMe3) → GaMe(OSiMe3)⁻ + CH3", "ωB97M-V": 1.57, "PBE0-D3(BJ)": 1.6, "r²SCAN-D4": 1.43, "B2GP-PLYP-D3(BJ)": 1.59}, {"member": "e⁻ + InMe2(OSiMe3) → InMe(OSiMe3)⁻ + CH3", "ωB97M-V": 0.74, "PBE0-D3(BJ)": 0.71, "r²SCAN-D4": 0.52, "B2GP-PLYP-D3(BJ)": 0.64}, {"member": "e⁻ + SiMe2(OSiMe3) → SiMe(OSiMe3)⁻ + CH3", "ωB97M-V": 2.09, "PBE0-D3(BJ)": 2.13, "r²SCAN-D4": 2.0, "B2GP-PLYP-D3(BJ)": 2.13, "CCSD(T)": 2.05}, {"member": "e⁻ + PMe2(OSiMe3) → PMe(OSiMe3)⁻ + CH3", "ωB97M-V": 2.47, "PBE0-D3(BJ)": 2.49, "r²SCAN-D4": 2.31, "B2GP-PLYP-D3(BJ)": 2.45, "CCSD(T)": 2.39}, {"member": "e⁻ + AsMe2(OSiMe3) → AsMe(OSiMe3)⁻ + CH3", "ωB97M-V": 1.82, "PBE0-D3(BJ)": 1.86, "r²SCAN-D4": 1.7, "B2GP-PLYP-D3(BJ)": 1.82, "CCSD(T)": 1.77}, {"member": "e⁻ + SbMe2(OSiMe3) → SbMe(OSiMe3)⁻ + CH3", "ωB97M-V": 1.39, "PBE0-D3(BJ)": 1.42, "r²SCAN-D4": 1.28, "B2GP-PLYP-D3(BJ)": 1.39, "CCSD(T)": 1.33}], "agreement": {"margin": 0.05, "all methods": {"on_each_member's_sign": {"agree": 8, "disagree": 0}, "on_each_pair's_order": {"agree": 27, "disagree": 0, "too_close_to_tell": 1}}, "PBE0-D3(BJ) against ωB97M-V": {"on_each_member's_sign": {"agree": 8, "disagree": 0}, "on_each_pair's_order": {"agree": 27, "disagree": 0, "too_close_to_tell": 1}, "mean_difference": -0.01, "mean_absolute_difference_as_percent_of_the_mean_size": 2.6, "mean_absolute_difference_in_changes_between_members_as_percent_of_their_mean_size": 8.0}, "r²SCAN-D4 against ωB97M-V": {"on_each_member's_sign": {"agree": 8, "disagree": 0}, "on_each_pair's_order": {"agree": 27, "disagree": 0, "too_close_to_tell": 1}, "mean_difference": -0.156, "mean_absolute_difference_as_percent_of_the_mean_size": 8.0, "mean_absolute_difference_in_changes_between_members_as_percent_of_their_mean_size": 7.7}, "B2GP-PLYP-D3(BJ) against ωB97M-V": {"on_each_member's_sign": {"agree": 8, "disagree": 0}, "on_each_pair's_order": {"agree": 27, "disagree": 0, "too_close_to_tell": 1}, "mean_difference": -0.0225, "mean_absolute_difference_as_percent_of_the_mean_size": 1.9, "mean_absolute_difference_in_changes_between_members_as_percent_of_their_mean_size": 6.5}, "CCSD(T) against ωB97M-V": {"on_each_member's_sign": {"agree": 6, "disagree": 0}, "on_each_pair's_order": {"agree": 14, "disagree": 0, "too_close_to_tell": 1}, "mean_difference": -0.0817, "mean_absolute_difference_as_percent_of_the_mean_size": 3.7, "mean_absolute_difference_in_changes_between_members_as_percent_of_their_mean_size": 6.4}}}]}